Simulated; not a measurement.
{"formula": "Mn4O7F", "space_group": "Cc", "property": "Bader charges", "method": {"name": "r²SCAN+U (U = 1.7 eV on Mn), with Bader's analysis of the density", "program": "our DFT code", "known_error": "In our tests on over 100 crystals, our DFT code's and VASP's mean charges of an element differed by 0.01 e in the median, and by about 0.3 e at most, in perchlorates, where our DFT code's match a calculation with all the electrons."}, "notes": ["Sites are numbered by element in the order of the structure's list, and are given only where an element's atoms differ by 0.05 e or more.", "A Bader charge is not an oxidation state: in a salt it's usually smaller, and in an alloy it also counts how the atoms share the space.", "Our own script averages the atoms' charges, and gives any maximum of the density on a bond between two like atoms of a non-metal or metalloid to those atoms.", "The remaining notes are on the crystal's structure and ground state.", "In our tests on oxides, the gap in r²SCAN with a U missed measured ones by 0.5 eV on average, and was about as often too wide as too narrow.", "r²SCAN+U can choose the wrong magnetic order, or give one to a crystal that really has none."], "caution": "The crystal's structure or ground state is in some doubt; see the notes after the results.", "values": {"mean_charges_e": {"Mn": 2.01, "O": -1.04, "F": -0.73}, "charges_of_unlike_sites_e": {"Mn1": 2.04, "Mn2": 2.04, "Mn3": 1.91, "Mn4": 2.05}, "mean_basin_volumes_Å3": {"Mn": 6.9, "O": 10.9, "F": 10.3}}, "structure": {"cell": {"a": 8.764, "b": 10.749, "c": 4.855, "beta": 91.23}, "sites": [["Mn", "4a", 0, 0.0667, 0], ["Mn", "4a", -0.0066, 0.4291, 0.5417], ["Mn", "4a", 0.2495, 0.3363, 0.0271], ["Mn", "4a", 0.2548, 0.1816, 0.5463], ["O", "4a", 0.1077, 0.4464, 0.2201], ["O", "4a", 0.1186, 0.0601, 0.6804], ["O", "4a", 0.1303, 0.3075, 0.7004], ["O", "4a", 0.3618, 0.1935, 0.8645], ["O", "4a", 0.3641, 0.308, 0.361], ["O", "4a", 0.3787, 0.0598, 0.3714], ["O", "4a", 0.3884, 0.4507, 0.8179], ["F", "4a", 0.1262, 0.1867, 0.2083]], "relaxed_in": "r²SCAN+U (U = 1.7 eV on Mn)", "starting_structure": "a calculated one from the Materials Project"}, "ground_state": {"method": "r²SCAN+U", "program": "our DFT code", "energy_above_hull_meV_per_atom": 51, "magnetic_order": "ferrimagnetic", "kind_of_order_is_decided_in_this_method": false}, "notes_on_the_results": {"notes": ["The remaining notes are on the crystal's structure and ground state.", "The magnetic order is undecided, since the lowest states are too close to rank with confidence."]}, "run_times": {"this_property": ["Our DFT code, r²SCAN+U single point with Bader charges (24 atoms, 432 k-points, spin-polarised): 3.5 min on 16 vCPUs (Intel Xeon)."]}}